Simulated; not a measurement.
{"title": "Ligand's removal by a hydrogen atom, on α-cristobalite SiO₂(101) with 4.9 single silanols per nm²: first Sn(NMe₂)₄ binds at O–H and loses NMe₂ as HNMe₂; and in this step an H atom takes the grafted group's NMe₂, as HNMe₂", "sort": "ligand's removal by a hydrogen atom", "process": "Steps of this sort occur in a plasma's half-cycle of atomic layer deposition. These molecules and this surface are one of many combinations that were calculated for comparison, and need not be a working process.", "equation": "O–Sn(NMe₂)₃* + H → O–Sn(NMe₂)₂* + HNMe₂", "notation": "A star marks what is bound to the surface. The atoms before a grafted atom count the surface's hydrogens that its ligands have taken, and it may be bonded to more. NMe₂ is dimethylamido.", "surface": "α-cristobalite SiO₂(101) with 4.9 single silanols per nm², carrying the product of O–H* + Sn(NMe₂)₄ → O–Sn(NMe₂)₃* + HNMe₂. Its Sn atom is bonded to one O of the face's own", "molecules": ["Sn(NMe₂)₄, tetrakis(dimethylamido)tin (TDMASn)", "H, hydrogen atom", "HNMe₂, dimethylamine"], "series": [{"series": "on α-cristobalite SiO₂(101) with 4.9 single silanols per nm²: first M(NMe₂)₄ binds at O–H and loses NMe₂ as HNMe₂; and in this step an H atom takes the grafted group's NMe₂, as HNMe₂", "what_changes": "the central atom M", "here": "Sn"}, {"series": "on α-cristobalite SiO₂(101) with 4.9 single silanols per nm²: first SnL₄ binds at O–H and loses L as HL; and in this step an H atom takes the grafted group's L, as HL", "what_changes": "the ligand L", "here": "NMe₂"}, {"series": "on α-cristobalite SiO₂(101) with 4.9 single silanols per nm²: first a precursor of Sn binds at O–H and loses NMe₂ as HNMe₂; and in this step an H atom takes the grafted group's NMe₂, as HNMe₂", "what_changes": "the rest of the precursor", "here": "Sn(NMe₂)₄"}], "method": {"slab": "The slab was cut from the bulk crystal, with two sheets of tetrahedra. Its lowest layers are held at the bulk's places, and their cut bonds are capped with H. Its top was annealed with the learned potential PET-MAD-S 1.6, and r²SCAN+rVV10 then chose among several forms. The cell has r²SCAN+rVV10's own lattice constants. For this record DFT relaxed all but the 40 held atoms of the slab's 139 (SnSi₃₂C₆H₃₃N₃O₆₄), in a periodic cell of 12.86 by 12.86 Å at 99° (1.63 nm²) that is 25 Å high.", "dft": "Plane-wave PAW DFT in our DFT code, with a cutoff of 540 eV (around which the plane waves fade out), the Γ point alone, Gaussian smearing of 0.01 eV and a dipole correction. Each gas is one molecule in a box, at the same cutoff. Structures were converged on r²SCAN+rVV10's own forces, to 0.03 eV/Å unless a doubt says otherwise, by our optimiser, in which a learned potential only chooses the next point. Each energy is then a single point with a search for lower electronic states, magnetic ones included. The values in HSE06-D3(BJ), rev-vdW-DF2 and RPBE are such single points on r²SCAN+rVV10's structures, and not those methods' own minima or saddles. RPBE has no dispersion term, so can put a state that dispersion binds, as it does a large adsorbed molecule, far too high.", "search": "Paths were searched with the potential PET-MAD (PET-MAD-S 1.6, learned from r²SCAN without spin), with D3(BJ) added. From 3 choices of reacting atoms it relaxed 209 poses with the bonds half made, tried to climb from 23 of them to saddles, and drove the bonds from 20 other starts, and found 9 paths, repeats included. 2 of the lowest paths were then tried in DFT. The record gives one that runs downhill from the gas if there is one, and otherwise the lowest, preferring those without side reactions. Each saddle has a negative curvature in DFT, and was followed down on both sides. A lower path, or another reaction altogether, may exist. Any barrier between the gas and the path's start wasn't searched for in DFT.", "clusters": "A value “on a cluster” is the slab's in HSE06-D3(BJ), plus the named method's less HSE06-D3(BJ)'s on C2H12N3OSn, which is cut from each structure around the reacting atoms, with H on its 5 cut bonds. A gas is its own cluster. Those runs are our DFT code's, all-electron and scalar-relativistic, with the functionals in x2c-TZVPPall with added diffuse functions, and with no counterpoise correction. CCSD(T) is on restricted Hartree–Fock orbitals, with a frozen core and frozen natural orbitals, in x2c-TZVPPall, and MP2 adds the step to x2c-QZVPPall with diffuse functions, without extrapolating. Whatever the cluster leaves out, such as most of a molecule's binding by dispersion, stays the hybrid's. As a test of the cut, the change from r²SCAN+rVV10 to HSE06-D3(BJ) in the barrier differs by 0.01 eV between cluster and slab, or 1% of that value.", "zero_point_terms": "They are harmonic, from the vibrations of 14 atoms at and around the reacting bonds, with all the others held. Each is for r²SCAN+rVV10's own states, and needn't suit a method whose value is between others.", "warnings": "The optimiser's points go through the program's interface for dynamics, which can warn of a trajectory's energy whenever the search jumps to an unrelated structure. A real change of electronic state at a given structure shows against its single point, and is then listed as a doubt."}, "known_errors": ["This sort of step hasn't been checked against measurements. Where 17 of our saddles' energies from the gas were set against experiments, mostly for small molecules on silicon and metals, r²SCAN+rVV10 was off by 0.38 eV on average (70% of their mean size), and too low in 16. On the same structures the error was 0.30 eV (55%) in rev-vdW-DF2, 0.28 eV (51%) in RPBE.", "In 97 random steps of this kind, searched with one potential, a second search with twice the tries found a path more than 0.1 eV lower, or one with no barrier, in 16, where barriers averaged 0.9 eV. Three slower ones hadn't ended, and neither search can find a mechanism that wasn't among its routes.", "On our structures, mostly of non-metals, VASP's single points repeated 133 of r²SCAN+rVV10's barriers to 0.008 eV on average (1% of their mean size), and 159 reaction energies to 0.012 eV (1%). A finer k-mesh moved such values by under 0.01 eV on average (under 1%), and by 0.17 eV at most.", "Energies are electronic ones, extrapolated to no smearing, with no zero-point, thermal or entropy terms and no spin–orbit coupling. They hold for this slab and coverage, and the slab's size wasn't varied for this case."], "doubts": ["Some of these results are doubtful; see the notes after them."], "reacting_bonds": {"site_and_mechanism": "at the ligand's N", "bonds_to_form": ["H140–N132"], "bonds_free_to_break_or_stay": ["Sn112–N132"]}, "outcome": "One saddle was found on the path.", "values": [{"quantity": "barrier"}, {"quantity": "saddle's energy from the gas"}, {"quantity": "reverse barrier"}, {"quantity": "largest rise"}, {"quantity": "adsorption energy, with the surface already a radical", "definition": "The energy of intermediate 1 less that of the reactants apart. In that state the surface already has unpaired spins, so the gas isn't merely adsorbed. Only places near the reacting sites were searched.", "eV": {"r²SCAN+rVV10": -1.09, "CCSD(T) on a cluster": -0.72, "HSE06-D3(BJ)": -0.83, "rev-vdW-DF2": -0.99, "RPBE": -0.59, "ωB97M-V on a cluster": -0.81}, "agreement": "The slab's 3 methods with dispersion agree on the sign, and span 0.26 eV, or 24% of r²SCAN+rVV10's value. RPBE, without dispersion, has the same sign as r²SCAN+rVV10.", "zero_point_term_to_add_eV": {"r²SCAN+rVV10": 0.16}}, {"quantity": "reaction energy", "definition": "The energy of the products apart less that of the reactants apart. It's negative where the step releases energy. The surface after was relaxed from this path's end, and may not be in its lowest form.", "eV": {"r²SCAN+rVV10": -1.8, "CCSD(T) on a cluster": -1.49, "HSE06-D3(BJ)": -1.64, "rev-vdW-DF2": -2.06, "RPBE": -2.49, "ωB97M-V on a cluster": -1.58}, "agreement": "The slab's 3 methods with dispersion agree on the sign, and span 0.42 eV, or 23% of r²SCAN+rVV10's value. RPBE, without dispersion, has the same sign as r²SCAN+rVV10.", "zero_point_term_to_add_eV": {"r²SCAN+rVV10": 0.28}}, {"quantity": "reaction energy to the lowest product found", "definition": "The same equation's energy, to the lowest product of a separate search over sites and conformers, which a learned potential proposed and DFT relaxed. No path to that product was calculated. This case's series take this value. Its route or site, before it relaxed: at the ligand's N. In it Sn112 is bonded to O98, N132 and N114.", "eV": {"r²SCAN+rVV10": -1.98, "HSE06-D3(BJ)": -1.78, "rev-vdW-DF2": -2.24, "RPBE": -2.72}, "agreement": "The slab's 3 methods with dispersion agree on the sign, and span 0.46 eV, or 23% of r²SCAN+rVV10's value. RPBE, without dispersion, has the same sign as r²SCAN+rVV10."}, {"quantity": "reaction energy before anything leaves", "definition": "The energy of the path's end less that of the reactants apart.", "eV": {"r²SCAN+rVV10": -2.71, "CCSD(T) on a cluster": -2.41, "HSE06-D3(BJ)": -2.54, "rev-vdW-DF2": -2.89, "RPBE": -2.49, "ωB97M-V on a cluster": -2.48}, "agreement": "The slab's 3 methods with dispersion agree on the sign, and span 0.35 eV, or 13% of r²SCAN+rVV10's value. RPBE, without dispersion, has the same sign as r²SCAN+rVV10.", "zero_point_term_to_add_eV": {"r²SCAN+rVV10": 0.36}}, {"quantity": "desorption energy of what leaves", "definition": "The energy of the products apart less that of the path's end. It includes the surface's relaxation afterwards, and no barrier to it was searched for.", "eV": {"r²SCAN+rVV10": 0.92, "CCSD(T) on a cluster": 0.93, "HSE06-D3(BJ)": 0.9, "rev-vdW-DF2": 0.83, "RPBE": 0.0, "ωB97M-V on a cluster": 0.9}, "agreement": "The slab's 3 methods with dispersion agree on the sign, and span 0.09 eV, or 10% of r²SCAN+rVV10's value.", "zero_point_term_to_add_eV": {"r²SCAN+rVV10": -0.08}}], "notes": ["Where two minima follow each other on the path, the saddle between them wasn't located. They can differ in conformation or in bonding.", "In the potential, 2 of the 9 paths that were found reached the product with no saddle."], "states": {"about": "All of these are r²SCAN+rVV10's, unless a key names another method. An atom's number is its place in the cell, and a bonded neighbour is any atom within about 1.3 times the sum of the covalent radii, which at a saddle can be a mere contact. Energies count from the surface before the step, with any arriving gas far away. An imaginary wavenumber is from DFT's curvature along a direction that the optimiser's model gave, so its size is a lower limit. Atoms' moments are Hirshfeld's. A slab's gap and edges are those of the whole thin slab at its k-points, surface states and underside included, so they aren't the material's own. Where a molecule has no bound empty level, its LUMO is a state of its box. The dipole is the whole cell's, and is positive where its positive end is on top.", "in_order": [{"state": "the surface before the step", "is": "a minimum", "lengths_Å": {"Sn112–N132": 2.01}, "bonded_neighbours_Å": {"Sn112": "O98 1.95, N132 2.01, N123 2.04, N114 2.06", "N132": "C133 1.45, C131 1.45, Sn112 2.01"}, "bader_charges_e": {"Sn112": 2.22, "N132": -1.25}, "gap_eV": {"r²SCAN+rVV10": 3.51, "HSE06-D3(BJ)": 4.59}, "band_edges_from_the_vacuum_eV": {"r²SCAN+rVV10": {"highest_filled": -5.1, "lowest_empty": -1.59}, "HSE06-D3(BJ)": {"highest_filled": -5.77, "lowest_empty": -1.18}}, "dipole_e_Å": 0.83}, {"state": "the arriving gas", "is": "an atom of H", "bonded_neighbours_Å": {"H140": "none"}, "bader_charges_e": {"H140": 0.0}, "moments_muB": {"molecule": 1.0, "H140": 1.0}}, {"state": "the path's start", "is": "a minimum", "energy_eV": -0.08, "lengths_Å": {"H140–N132": 3.96, "Sn112–N132": 2.01}}, {"state": "intermediate 1", "is": "a minimum", "energy_eV": -1.09, "lengths_Å": {"H140–N132": 2.53, "Sn112–N132": 2.38}, "bonded_neighbours_Å": {"Sn112": "H140 1.75, O98 1.98, N114 2.07, N123 2.11, N132 2.38", "N132": "C131 1.43, C133 1.44, Sn112 2.38", "H140": "Sn112 1.75"}, "bader_charges_e": {"Sn112": 2.12, "N132": -0.94, "H140": -0.35}, "moments_muB": {"cell": 1.0, "N132": 0.68}, "gap_eV": {"r²SCAN+rVV10": 1.36, "HSE06-D3(BJ)": 2.36}, "dipole_e_Å": 0.97, "other_bonds_since_the_reactants": "Sn112–H140 formed"}, {"state": "the saddle", "is": "a saddle", "energy_eV": -0.16, "lengths_Å": {"H140–N132": 1.66, "Sn112–N132": 2.07}, "angles_deg": {"Sn112–N132–H140": 105}, "imaginary_wavenumber_per_cm": 739, "bonded_neighbours_Å": {"Sn112": "O98 1.95, N123 2.04, N114 2.07, N132 2.07", "N132": "C133 1.46, C131 1.47, Sn112 2.07", "H140": "none"}, "bader_charges_e": {"Sn112": 2.15, "N132": -1.12, "H140": -0.08}, "moments_muB": {"cell": 1.0, "H140": 0.53, "N132": 0.17}, "gap_eV": {"r²SCAN+rVV10": 1.43, "HSE06-D3(BJ)": 2.11}, "dipole_e_Å": 0.96}, {"state": "the path's end", "is": "a minimum", "energy_eV": -2.71, "lengths_Å": {"H140–N132": 1.02, "Sn112–N132": 2.53}, "bonded_neighbours_Å": {"Sn112": "O98 2.01, N123 2.13, N114 2.16, N132 2.53", "N132": "H140 1.02, C133 1.46, C131 1.46, Sn112 2.53", "H140": "N132 1.02"}, "bader_charges_e": {"Sn112": 1.61, "N132": -1.08, "H140": 0.4}, "moments_muB": {"cell": 1.0, "Sn112": 0.35, "N123": 0.2, "N114": 0.14, "N132": 0.13}, "gap_eV": {"r²SCAN+rVV10": 1.1, "HSE06-D3(BJ)": 1.73}, "dipole_e_Å": 0.78}, {"state": "the surface after the step", "is": "a minimum", "bonded_neighbours_Å": {"Sn112": "O98 1.98, N114 2.12, N123 2.13"}, "bader_charges_e": {"Sn112": 1.5}, "moments_muB": {"cell": 1.0, "N123": 0.35, "Sn112": 0.34}, "gap_eV": {"r²SCAN+rVV10": 1.07, "HSE06-D3(BJ)": 1.78}, "band_edges_from_the_vacuum_eV": {"r²SCAN+rVV10": {"highest_filled": -5.43, "lowest_empty": -4.35}, "HSE06-D3(BJ)": {"highest_filled": -5.92, "lowest_empty": -4.14}}, "dipole_e_Å": 0.81}, {"state": "the leaving gas", "is": "a molecule of C₂H₇N", "lengths_Å": {"H140–N132": 1.01}, "bonded_neighbours_Å": {"N132": "H140 1.01, C131 1.45, C133 1.45", "H140": "N132 1.01"}, "bader_charges_e": {"N132": -1.03, "H140": 0.34}, "homo_lumo_gap_eV": {"r²SCAN+rVV10": 5.15, "HSE06-D3(BJ)": 5.6}}]}, "structures": {"about": "Positions in Å of the reacting groups and the atoms that hold them, with the vacuum along +z. The slab is periodic in its plane, so two bonded atoms may be printed a cell apart. The minima and saddles are r²SCAN+rVV10's.", "the path's start": "O98 1.27 11.41 13.75; Sn112 1.62 11.37 15.67; N114 2.01 13.36 16.08; N123 3.14 10.03 15.84; C131 -1.37 11.30 15.84; N132 -0.14 10.73 16.39; C133 -0.26 10.37 17.79; H134 -1.22 11.61 14.81; H135 -1.73 12.17 16.41; H136 -2.16 10.55 15.84; H137 0.67 9.93 18.15; H138 -1.04 9.62 17.91; H139 -0.51 11.23 18.44; H140 1.90 7.83 18.13", "the path's end": "O98 1.30 11.35 13.84; Sn112 1.33 11.26 15.84; N114 1.70 13.38 16.01; N123 3.13 10.12 15.82; C131 -1.97 11.12 15.78; N132 -0.92 10.19 15.36; C133 -1.09 8.85 15.92; H134 -1.85 12.08 15.26; H135 -1.90 11.28 16.85; H136 -2.96 10.73 15.54; H137 -0.35 8.17 15.49; H138 -2.09 8.47 15.72; H139 -0.94 8.90 17.01; H140 -0.91 10.13 14.35"}, "notes_on_the_results": {"doubts": ["In intermediate 1 the surface's own atoms have moments of 1.0 μB in all, where they had almost none. So an electron has already passed, or a bond has opened, and any value that counts from that state isn't from the unreacted gas.", "One of the potential's lowest adsorbed complexes reacted as DFT relaxed it, by this step or another, so there may be a way with no barrier, or a deeper well before the saddle."]}, "run_times": ["search for the lowest product with the learned potential PET-MAD and D3(BJ), 2 runs (140 to 149 atoms): 473 to 1,039 s each on 16 vCPUs (AMD EPYC).", "first guesses at the step's saddles with the learned potential PET-MAD and D3(BJ) (149 atoms): 558 s on 16 vCPUs (AMD EPYC).", "relaxations with a learned potential, and not DFT (139 atoms): 41 s on one shared H100.", "checks of the proposed structures with the learned potential PET-MAD and D3(BJ) (149 atoms): 77 s on 8 vCPUs (Intel Xeon).", "r²SCAN+rVV10 relaxation in our DFT code, with the learned potential PET-MAD choosing the steps, 11 runs (112 to 140 atoms): 32 to 504 s each on 16 vCPUs (AMD EPYC, Intel Xeon).", "r²SCAN+rVV10 single point in our DFT code, with a search for lower electronic states, 15 runs (112 to 140 atoms): 43 to 520 s each on 16 vCPUs (AMD EPYC, Intel Xeon).", "r²SCAN+rVV10 relaxation of a molecule in our DFT code, with the learned potential PET-MAD choosing the steps (37 atoms): 37 s on 16 vCPUs (AMD EPYC).", "r²SCAN+rVV10 single point of a molecule in our DFT code, with a search for lower electronic states (37 atoms): 30 s on 16 vCPUs (AMD EPYC).", "search for the step's paths with the learned potential PET-MAD and D3(BJ) (140 atoms): 5,748 s on 16 vCPUs (AMD EPYC).", "r²SCAN+rVV10 relaxation of a molecule in our DFT code, with the learned potential PET-MAD choosing the steps, 3 runs (1 to 10 atoms): 19 to 66 s each on 8 vCPUs (AMD EPYC, AMD EPYC 9755).", "r²SCAN+rVV10 single point of a molecule in our DFT code, with a search for lower electronic states, 3 runs (1 to 10 atoms): 22 to 38 s each on 8 vCPUs (AMD EPYC, Intel Xeon).", "r²SCAN+rVV10 search for saddles and their ends in our DFT code, with the learned potential PET-MAD choosing the steps (140 atoms): 3,344 s on 16 vCPUs (AMD EPYC).", "rev-vdW-DF2 single point in our DFT code, with a search for lower electronic states, 2 runs (130 to 139 atoms): 67 to 195 s each on 16 vCPUs (Intel Xeon).", "RPBE single point in our DFT code, with a search for lower electronic states, 2 runs (130 to 139 atoms): 41 to 53 s each on 16 vCPUs (AMD EPYC, Intel Xeon).", "HSE06-D3(BJ) single point in our DFT code, with a search for lower electronic states (130 atoms): 488 s on 16 vCPUs (Intel Xeon).", "rev-vdW-DF2 single point of a molecule in our DFT code, with a search for lower electronic states, 2 runs (1 to 10 atoms): 16 to 17 s each on 8 vCPUs (AMD EPYC).", "RPBE single point of a molecule in our DFT code, with a search for lower electronic states, 2 runs (1 to 10 atoms): 10 s each on 8 vCPUs (AMD EPYC).", "HSE06-D3(BJ) single point of a molecule in our DFT code, with a search for lower electronic states, 2 runs (1 to 10 atoms): 9 to 20 s each on 8 vCPUs (AMD EPYC).", "HSE06-D3(BJ) single point in our DFT code, with a search for lower electronic states (139 atoms): 21 s on one H200.", "rev-vdW-DF2 single points on 4 structures in our DFT code, with a search for lower electronic states (140 atoms): 474 s on 16 vCPUs (Intel Xeon).", "RPBE single points on 4 structures in our DFT code, with a search for lower electronic states (140 atoms): 471 s on 16 vCPUs (Intel Xeon).", "HSE06-D3(BJ) single points on 4 structures in our DFT code, with a search for lower electronic states (140 atoms): 2,771 s on 16 vCPUs (Intel Xeon).", "r²SCAN+rVV10 force constants by finite differences in our DFT code, 5 runs (130 to 140 atoms): 372 to 1,472 s each on 16 vCPUs (AMD EPYC, Intel Xeon).", "r²SCAN+rVV10 force constants by finite differences in our DFT code, 2 runs (1 to 10 atoms): 34 to 153 s each on 8 vCPUs (AMD EPYC).", "single points of a molecule or a capped cluster in HSE06-D3(BJ), ωB97M-V, r²SCAN+rVV10, in a triple-zeta basis, in our DFT code, 7 runs (1 to 19 atoms): 3 to 45 s each on 8 vCPUs (AMD EPYC, Intel Xeon).", "CCSD(T) of a molecule or a capped cluster in a triple-zeta basis, with MP2 in a quadruple-zeta one, in our DFT code, 4 runs (18 to 19 atoms): 101 to 811 s each on 16 vCPUs (AMD EPYC, Intel Xeon).", "CCSD(T) of a molecule or a capped cluster in a triple-zeta basis, with MP2 in a quadruple-zeta one, in our DFT code, 3 runs (1 to 10 atoms): 2 to 130 s each on 8 vCPUs (AMD EPYC, Intel Xeon)."]}